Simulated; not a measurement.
{"formula": "MgZnAl14", "space_group": "Amm2", "property": "Bader charges", "method": {"name": "r²SCAN, with Bader's analysis of the density", "program": "our DFT code", "known_error": "In our tests on over 100 crystals, our DFT code's and VASP's mean charges of an element differed by 0.01 e in the median, and by about 0.3 e at most, in perchlorates, where our DFT code's match a calculation with all the electrons."}, "notes": ["Sites are numbered by element in the order of the structure's list, and are given only where an element's atoms differ by 0.05 e or more.", "A Bader charge is not an oxidation state: in a salt it's usually smaller, and in an alloy it also counts how the atoms share the space.", "Our own script averages the atoms' charges, and gives any maximum of the density on a bond between two like atoms of a non-metal or metalloid to those atoms.", "Electrons between the atoms, as in an electride, count as an atom's unless the density has a maximum there."], "values": {"mean_charges_e": {"Mg": 1.55, "Zn": -0.72, "Al": -0.06}, "charges_of_unlike_sites_e": {"Al1": 0.05, "Al2": -0.02, "Al3": 0.07, "Al4": -0.13, "Al5": -0.2, "Al6": 0.01, "Al7": -0.09}, "mean_basin_volumes_Å3": {"Mg": 5.7, "Zn": 19.0, "Al": 16.8}}, "structure": {"cell": {"a": 9.357, "b": 5.644, "c": 9.836}, "sites": [["Mg", "2a", 0, 0, 0], ["Zn", "2a", 0, 0, 0.497], ["Al", "2b", 0.5, 0, 0.4986], ["Al", "2b", 0.5, 0, 0.9982], ["Al", "4c", 0.2469, 0, 0.664], ["Al", "4c", 0.2533, 0, 0.1665], ["Al", "4d", 0, 0.248, 0.2505], ["Al", "4e", 0.5, 0.249, 0.7477], ["Al", "8f", 0.2532, 0.2481, 0.4141]], "relaxed_in": "r²SCAN", "starting_structure": "a calculated one from the Alexandria database"}, "ground_state": {"method": "r²SCAN", "program": "our DFT code", "energy_above_hull_meV_per_atom": 64, "magnetic_order": "none"}, "run_times": {"this_property": ["Our DFT code, r²SCAN single point with Bader charges (16 atoms, 864 k-points): 25 s on 16 vCPUs (AMD EPYC)."]}}